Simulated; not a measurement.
{"formula": "ZnTe", "space_group": "Cmcm", "property": "Seebeck coefficient against doping and temperature", "of": {"carriers": "holes"}, "method": {"name": "Boltzmann equation at a constant relaxation time, on HSE06's bands with spin–orbit coupling, as our own script fitted them to its levels and r²SCAN's", "program": "The DFT code and BoltzTraP2 26.3.1", "known_error": "In our tests on five undoped semimetals at 300 K, it had the wrong sign in two, and missed the measured coefficients by 8 to 79 μV/K, while it gave another, Fe₂VAl, a false gap of about 1 eV. In later tests with the DFT code on ScAs and WSi₂, whose bands overlap by over 1 eV, it had the right signs, and missed their small coefficients by up to 7 μV/K. Our only test on a doped crystal whose bands overlap by over 0.1 eV in r²SCAN was Cu₃SbSe₄, which is really a semiconductor, and there it missed measured coefficients by up to 370 μV/K."}, "notes": ["Each mass is that of one parabolic band with as many holes and the same conductivity or Seebeck coefficient. Those are of the holes alone, and count the undoped crystal's own among them.", "The values without an axis are for grains of all orientations side by side.", "While one sign of carrier conducts, the coefficient depends on how the relaxation time changes with energy, and not on its length. The second set of values has scattering in proportion to the density of states, which in doped crystals missed measurements by more, nearly always falling short, and sometimes had the wrong sign. Among undoped semimetals it had the measured sign in CoSi, NbP, NbAs, TaAs and ScAs, but on r²SCAN's bands not in Fe₂VAl.", "Doping only moves the Fermi level in the static crystal's bands, which is crude at 10²¹ per cm³. Phonon drag and polarons are left out, and whether the crystal can be so doped or so heated isn't calculated."], "caution": "Some of these results are doubtful; see the notes after them.", "structure": {"cell": {"a": 5.451, "b": 6.572, "c": 5.425}, "sites": [["Zn", "4c", 0, 0.1385, 0.25], ["Te", "4c", 0, 0.7305, 0.25]], "relaxed_in": "r²SCAN+rVV10", "starting_structure": "a calculated one from the Materials Project"}, "values": {"seebeck_coefficient_microvolt_per_K": null}, "ground_state": {"method": "r²SCAN+rVV10", "program": "dft", "energy_above_hull_meV_per_atom": 271, "magnetic_order": "none"}, "notes_on_the_results": {"notes": ["The interpolation misses further points by about 12 meV, which is more than our check allows. So the figures are only a guide, and aren't counted as this crystal's values.", "The bands are r²SCAN's, corrected by a fit to HSE06's own levels at 68 k-points. Near the edges the fit misses a point that is left out of it by about 3 meV, on average.", "The bands have an overlap of 1.27 eV, against an overlap of 1.43 eV in r²SCAN with spin–orbit coupling. A narrow gap or an overlap can change much with the method, and these results with it.", "Within 0.3 eV of their top, the valence bands have maxima at a point near k = (0.38, 0, 0.38) (4 valleys) and at the zone-boundary point k = (0.5, 0.5, 0.5) (2 valleys, 0.20 eV lower). Here k is in the reciprocal axes of the conventional cell. Valleys with a barrier of under 15 meV between them count as one.", "BoltzTraP2 interpolated the bands from 709 k-points that symmetry leaves distinct, and misses further points in and around the overlap by about 12 meV.", "If the real crystal has a gap, even HSE06 may leave it too narrow or closed, since the structure was relaxed without one, which can move the bonds that set it.", "The undoped crystal's own electrons and holes change the coefficient by 10 μV/K or more up to 10²¹ per cm³ at 300 K, up to 10²¹ at 600 K and up to 10²¹ at 900 K, and the second set's often at heavier doping and lower temperature too. Those values hang on the overlap, and on giving electrons and holes the same relaxation time.", "The undoped values hang on the overlap, and the coefficient above all on the assumption that electrons and holes have the same relaxation time. At 900 K the two sets disagree even in its sign, so the bands alone don't settle it.", "The highest power factor is sought among the dopings of 10¹⁷ to 10²¹ per cm³ that give the coefficient the carriers' own sign, and leave the Fermi level within 0.5 eV of the overlap. At 300, 600 and 900 K its coefficient is under 100 μV/K in size, so the carriers' own conduction of heat would leave a poor thermoelectric.", "The remaining notes are on the crystal's structure and ground state.", "Started from a learned potential's guess instead, DFT relaxes the crystal into another form, with space group P6_3/mmc and 29.08 Å³ per atom, which is 43 meV per atom lower.", "The crystal lies 271 meV per atom above another structure of this formula, a measured one (COD 1540181) in space group F-43m."]}, "run_times": {"this_property": ["r²SCAN single point, 2 runs (4 atoms): 4 s (108 k-points) and 17 s (2,304 k-points) on 4 vCPUs (AMD EPYC).", "r²SCAN single point with band energies (4 atoms, 432 k-points, bands at 365 k-points): 12 s on 4 vCPUs (AMD EPYC).", "r²SCAN+SOC single point with band energies, 10 runs (4 atoms, 512 k-points): from 7 s (bands at 80 k-points) to 22 s (bands at 94 k-points) on 16 vCPUs, summing to 1.9 min.", "Gaussian-process model of a hybrid's correction to the bands, 3 runs: 2 s each on 4 vCPUs (AMD EPYC), summing to 6 s.", "HSE06+SOC single point with band energies, 2 runs (4 atoms, 64 k-points, light settings): 24 s (bands at 28 k-points) and 37 s (bands at 20 k-points) on 16 vCPUs.", "BoltzTraP2, band interpolation and Boltzmann transport (4 atoms, 6 bands, 709 irreducible k-points): 42 s on 4 vCPUs (AMD EPYC).", "BoltzTraP2, band interpolation and search for valleys (4 atoms, 6 bands, 709 irreducible k-points): 38 s on 4 vCPUs (AMD EPYC).", "Together these used 55 vCPU-minutes."]}}